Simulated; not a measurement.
{"formula": "Ca2Ru3O8", "space_group": "C2/m", "property": "band gap", "method": {"name": "HSE06, without phonons or spin–orbit coupling", "program": "dft", "known_error": "In our one test on a magnet of a 4d or 5d metal HSE06's gap was about 2 eV wider than the measured one, and in 44 magnetic insulators of 3d metals it missed by 0.7 eV on average."}, "notes": ["Whether the gap is direct is judged in the zone of the magnetic cell, which is twice as large as the crystal's primitive cell and folds its bands.", "The remaining notes are on the crystal's structure and ground state.", "r²SCAN can choose the wrong magnetic order, or give one to a crystal that really has none."], "caution": "Some of these results are doubtful; see the notes after them.", "structure": {"cell": {"a": 11.111, "b": 6.291, "c": 5.067, "beta": 110.21}, "sites": [["Ca", "4i", 0.2776, 0, 0.8402], ["Ru", "2a", 0, 0, 0], ["Ru", "4h", 0, 0.258, 0.5], ["O", "4i", 0.0982, 0, 0.4168], ["O", "4i", 0.4013, 0, 0.5588], ["O", "8j", 0.1086, 0.2183, 0.9]], "relaxed_in": "r²SCAN", "starting_structure": "a calculated one from the Alexandria database"}, "values": {"band_gap_eV": 1.77, "gap_type": "indirect", "least_direct_gap_eV": 1.84}, "ground_state": {"method": "r²SCAN", "program": "dft", "energy_above_hull_meV_per_atom": 35, "band_gap_eV": 0.37, "magnetic_order": "antiferromagnetic"}, "notes_on_the_results": {"notes": ["HSE06 can hold up moments and open a false gap in a compound of a 4d or 5d metal that is really a metal, as many ruthenates and molybdates are.", "The remaining notes are on the crystal's structure and ground state.", "The ground state leaves out spin–orbit coupling, which is strong on Ru, and can change or remove the moments, and with them the order and any gap."]}, "run_times": {"this_property": ["HSE06 single point with band energies (26 atoms, 24 k-points, bands at 6 k-points, spin-polarised): 1.7 min on 16 vCPUs (AMD EPYC)."]}}